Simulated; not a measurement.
{"series": "Films of LiRuGa2 (space group Fm-3m) with diffuse faces", "what_changes": "the face and the current's direction", "about": "These values are gathered from the members' own records, and the series may have further members that aren't given here. A pair of members is compared in the methods that have both. The methods disagree on it if two put it in opposite orders, each by more than any stated margin, and it's otherwise too close to tell if one is within that margin. Signs are counted likewise. A percentage is null where the mean size is within the margin. Agreement between methods doesn't show that they're right.", "quantities": [{"quantity": "the resistivity at 10 nm and 295 K, in µΩ cm", "methods_and_checks": ["Plane-wave PAW DFT, on perfect crystals, each at its functional's own 0 K lattice. Each film or square line is a flawless single crystal at 295 K, with the bulk's bands, and with walls that are assumed to scatter every electron diffusely. Grain boundaries, liners, surface states and confinement are left out, so the narrowest widths only show that model's limit. It's solved in the relaxation-time approximation, in which each state takes the transport time of the nearest patch of the Fermi surface in the bulk's full Boltzmann solution for scattering by phonons. A mean is over 192 evenly spread orientations, as for long grains in series. This model passed its lab check on elemental metals' films. With diffuse faces the main method differed from 16 measured rises in resistivity of thin single-crystal films, of 6 elemental metals and nearly all from one laboratory, by 39% on average (12 too low), where our limit for passing is 50%, and gave about half of the one magnet's. It differed from 12 less certain values by a factor of 1.5 on average. An earlier study of this model missed a stricter limit on more films. Lines are unchecked. No compound has a firm check. The indices count a conventional cell whose a, b and c are 6.00, 6.00 and 6.00 Å."], "members": [{"member": "(001), with the current along [110]", "r²SCAN": 27.9, "PBEsol": 23.3, "RPBE": 25.5, "r²SCAN with spin–orbit coupling": 28.5}, {"member": "(001), with the current at right angles to [110]", "r²SCAN": 27.9, "PBEsol": 23.3, "RPBE": 25.5, "r²SCAN with spin–orbit coupling": 28.5}, {"member": "(110), with the current along [1-10]", "r²SCAN": 26.5, "PBEsol": 21.8, "RPBE": 23.9, "r²SCAN with spin–orbit coupling": 27.2}, {"member": "(110), with the current at right angles to [1-10]", "r²SCAN": 27.7, "PBEsol": 23.0, "RPBE": 25.3, "r²SCAN with spin–orbit coupling": 28.3}, {"member": "(111), with the current along [10-1]", "r²SCAN": 27.0, "PBEsol": 22.3, "RPBE": 24.5, "r²SCAN with spin–orbit coupling": 27.6}, {"member": "(111), with the current at right angles to [10-1]", "r²SCAN": 27.0, "PBEsol": 22.3, "RPBE": 24.5, "r²SCAN with spin–orbit coupling": 27.6}], "agreement": {"margin": 0.3, "all methods": {"on_each_member's_sign": {"agree": 6, "disagree": 0}, "on_each_pair's_order": {"agree": 11, "disagree": 0, "too_close_to_tell": 4}}, "PBEsol against r²SCAN": {"on_each_member's_sign": {"agree": 6, "disagree": 0}, "on_each_pair's_order": {"agree": 11, "disagree": 0, "too_close_to_tell": 4}, "mean_difference": -4.67, "mean_absolute_difference_as_percent_of_the_mean_size": 17.1, "mean_absolute_difference_in_changes_between_members_as_percent_of_their_mean_size": 7.7}, "RPBE against r²SCAN": {"on_each_member's_sign": {"agree": 6, "disagree": 0}, "on_each_pair's_order": {"agree": 11, "disagree": 0, "too_close_to_tell": 4}, "mean_difference": -2.47, "mean_absolute_difference_as_percent_of_the_mean_size": 9.0, "mean_absolute_difference_in_changes_between_members_as_percent_of_their_mean_size": 13.5}, "r²SCAN with spin–orbit coupling against r²SCAN": {"on_each_member's_sign": {"agree": 6, "disagree": 0}, "on_each_pair's_order": {"agree": 11, "disagree": 0, "too_close_to_tell": 4}, "mean_difference": 0.617, "mean_absolute_difference_as_percent_of_the_mean_size": 2.3, "mean_absolute_difference_in_changes_between_members_as_percent_of_their_mean_size": 4.8}}}]}